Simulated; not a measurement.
{"material": "amorphous SiO₂/largely crystalline HfO₂ with an oxide layer of 75% Ba and 25% Ca", "family": "dipole layers between amorphous silica and largely crystalline hafnia", "design": {"dopant": "Ca", "codopant": "Ba", "share": 75}, "added_cations_1e14_per_cm2": {"Ba": 5.44, "Ca": 1.81}, "method": "Learned potentials made this structure. NEP89 quenched the two films, and PET-MAD relaxed them, and then, with every mass set to 25 u, melted the middle of the stack at 5000 K, held it at 3200 K for 4.5 ps, cooled it to 1400 K in 9 ps and then to 100 K, and relaxed it. r²SCAN at 500 eV (PAW, Γ point, dipole correction) then relaxed it for up to 12 steps, towards 0.12 eV/Å. Atoms tagged 0 stayed where the potentials put them, and those tagged 2 moved as one body. The undoped stacks' and crystalline oxides' values were calculated beforehand in the DFT code, with the same PAW files. A threshold shift is the vacuum step of a blank, which is the same stack with a layer of HfO₂, less this stack's.", "check_against_measurements": "This method missed its check: for six elements, differences between mean shifts were 0.32 V off, where 0.25 was allowed and predicting no change gives 0.44. That supports a large change's direction, and not its size. The other quantities are unchecked. No measured shift was compared for Ba. No measured shift was compared for Ca.", "limits": "There is no silicon channel, gate metal or fixed charge, and the layer was put at the interface by hand. The potentials have no explicit long-range electrostatics. PET-MAD's energies favour large dipoles more than r²SCAN's do, so it probably exaggerates differences between layers. The slab's free faces can set its gap. The melt's height is fixed by an assumed volume for each oxide, which the added thickness mostly repeats.", "note": "This is one small glass. Its step scatters from glass to glass by 0.6 to 1.2 V, depending on the layer, so only the mean of many is a prediction. A state's shares are as the DFT code divides it among the atoms, and another division would give other shares.", "zero_of_the_shifts": "The blank only adds HfO₂ to HfO₂, which should shift nothing, yet its vacuum step lies 0.26 ± 0.05 V from that of the stack with no layer, for an unknown cause. So the zero of these shifts is unsure by about that much, and those from the blank were mostly more negative than the measured ones.", "threshold_shift_of_all_cells_V": {"mean": -1.33, "standard_error": 0.085, "cells": 128, "mean_from_the_stack_with_no_layer": -1.065}, "r2SCAN": {"vacuum_step_hafnia_less_silica_eV": 0.251, "slab_gap_eV": 3.771, "highest_filled_state_shares": {"Si": 0.0, "O": 0.94, "Hf": 0.03, "Ba": 0.02, "Ca": 0.0}, "lowest_empty_state_shares": {"Si": 0.34, "O": 0.64, "Hf": 0.0, "Ba": 0.01, "Ca": 0.01}, "threshold_shift_V": -2.226, "largest_force_left_eV_per_angstrom": 0.424, "dopants": {"Ba": {"effective_coordination_number": 5.75, "oxygen_bond_angstrom": 2.718, "share_of_its_oxygens_on_Si": 0.56, "share_of_its_oxygens_on_Hf": 0.48}, "Ca": {"effective_coordination_number": 4.5, "oxygen_bond_angstrom": 2.271, "share_of_its_oxygens_on_Si": 0.7, "share_of_its_oxygens_on_Hf": 0.3}}, "Si_O_Si_bridges": 43, "oxygens_on_one_Si": 10, "O_O_bonds": 0}, "structure_from_the_learned_potentials": {"cell_angstrom": [10.5, 10.5, 30.0], "elements": "Si Si O O O Si O Si Si O O Si O O Si O O O O O O Si O O Si Si Si Si O O O Si O O O O Si O Si O O O O O Si O O O Si O O Si O Si O O Si O O O Si O Si O O O O O Si O Si O O O O Hf O Hf O Hf O O Hf O Hf Hf O O Hf O O O Hf O Hf O Hf O O O Hf O Hf O Hf Hf O Hf O O O O O O O O O O O O Hf O O O O Hf Hf O O Hf O O O Hf Hf Hf O Hf O O Hf O O O O Ba O O Ba Ba Ca O O Ba O O Ba O Ba Ca", "tags": "0110110001000111101101101011110110011101111111001001001110100000110001002121111122221222211212122111112211122121112121212212121212222122211122111111111111111111", "positions_angstrom": [[5.265, 9.789, 6.553], [7.491, 5.786, 9.595], [2.065, 6.695, 13.152], [4.364, 3.748, 6.957], [8.612, 5.233, 10.661], [1.545, 5.195, 12.71], [2.082, 4.79, 7.608], [4.171, 7.804, 8.566], [0.012, 1.104, 7.28], [5.499, 10.469, 10.739], [4.382, 6.175, 8.285], [0.307, 8.926, 6.288], [2.952, 1.602, 7.762], [8.831, 9.938, 13.792], [8.698, 8.305, 13.739], [10.208, 9.136, 16.281], [6.311, 6.069, 13.241], [5.263, 8.869, 7.93], [10.195, 7.62, 13.681], [8.874, 2.109, 13.499], [6.665, 4.502, 9.078], [4.614, 9.218, 11.269], [1.757, 2.918, 9.532], [0.81, 10.486, 6.391], [7.979, 0.835, 13.917], [8.231, 9.89, 6.525], [1.189, 8.104, 13.266], [6.643, 7.092, 12.091], [5.031, 4.205, 11.091], [1.191, 9.07, 11.961], [0.596, 0.721, 8.778], [5.856, 1.24, 11.7], [7.893, 7.787, 15.023], [3.448, 6.298, 5.917], [4.139, 8.991, 5.626], [8.042, 7.894, 12.313], [2.088, 10.471, 11.833], [6.808, 2.341, 10.929], [2.056, 1.378, 9.096], [3.534, 9.821, 12.334], [9.914, 7.373, 9.911], [6.644, 0.671, 12.974], [6.566, 6.779, 10.47], [4.485, 1.999, 12.169], [10.089, 5.74, 10.177], [1.359, 1.171, 12.555], [1.498, 8.148, 5.497], [10.365, 4.466, 9.084], [1.309, 9.304, 16.081], [6.758, 9.815, 5.866], [2.825, 8.132, 7.708], [5.934, 3.394, 10.014], [8.307, 6.558, 8.377], [2.994, 7.885, 6.1], [4.018, 8.25, 10.108], [2.56, 0.425, 10.294], [4.264, 3.626, 12.462], [8.932, 0.849, 6.916], [0.647, 5.423, 11.346], [9.318, 9.075, 5.599], [3.603, 5.219, 7.178], [0.397, 2.699, 7.169], [4.455, 2.186, 7.564], [5.073, 0.924, 6.727], [2.755, 4.223, 12.236], [0.658, 4.388, 13.771], [5.297, 2.321, 8.963], [10.45, 8.149, 7.706], [1.056, 3.74, 8.278], [5.492, 8.279, 12.247], [9.045, 8.014, 8.536], [8.076, 9.159, 7.958], [2.177, 5.745, 24.443], [0.228, 7.334, 18.804], [9.173, 5.745, 24.44], [9.232, 8.614, 19.373], [4.017, 7.297, 18.66], [3.977, 6.01, 20.334], [7.574, 9.946, 18.796], [7.287, 0.677, 20.369], [9.166, 2.935, 24.499], [2.172, 0.494, 24.449], [0.424, 1.786, 24.077], [0.428, 0.533, 22.494], [9.139, 3.631, 18.761], [9.179, 9.624, 22.98], [9.178, 0.496, 24.451], [0.423, 3.259, 22.691], [3.925, 7.034, 24.076], [7.68, 2.233, 19.159], [7.628, 7.474, 18.727], [5.674, 8.184, 24.503], [7.422, 6.064, 20.351], [5.67, 0.494, 24.436], [2.239, 8.514, 18.987], [7.433, 0.527, 22.493], [2.176, 4.372, 22.972], [9.192, 3.89, 16.817], [2.201, 7.127, 20.465], [2.217, 1.869, 20.561], [5.72, 3.366, 19.07], [5.703, 9.836, 20.711], [9.17, 4.37, 22.974], [7.411, 5.781, 22.493], [0.435, 5.976, 20.374], [3.935, 0.732, 20.339], [3.892, 9.854, 18.824], [5.668, 4.374, 22.976], [2.177, 2.937, 24.5], [9.165, 7.258, 20.823], [2.175, 8.187, 24.502], [2.144, 3.29, 17.062], [5.717, 8.999, 16.883], [5.647, 1.873, 20.591], [7.429, 8.505, 22.691], [9.192, 4.65, 20.741], [5.67, 5.742, 24.454], [0.087, 2.178, 19.159], [3.913, 0.525, 22.488], [3.89, 4.594, 18.905], [5.676, 9.616, 22.972], [5.667, 2.935, 24.5], [2.076, 8.144, 16.965], [3.926, 8.501, 22.683], [1.938, 0.259, 16.283], [3.92, 1.785, 24.069], [2.14, 3.33, 19.074], [3.922, 3.249, 22.675], [5.677, 4.641, 20.821], [7.424, 7.034, 24.078], [0.428, 8.505, 22.681], [0.429, 5.782, 22.488], [7.417, 3.255, 22.681], [0.598, 0.658, 20.388], [0.428, 7.038, 24.071], [2.176, 9.623, 22.974], [3.929, 5.778, 22.492], [5.664, 8.575, 18.86], [2.225, 9.84, 20.826], [5.715, 7.158, 20.479], [7.42, 1.788, 24.072], [9.18, 8.184, 24.503], [3.955, 2.071, 18.792], [9.184, 10.171, 20.836], [7.339, 4.766, 18.824], [7.175, 3.878, 15.011], [0.49, 9.799, 18.951], [4.694, 3.882, 13.978], [3.734, 4.868, 16.319], [0.368, 2.154, 15.627], [7.918, 9.587, 16.476], [5.622, 3.354, 17.048], [2.13, 4.622, 20.828], [4.943, 7.924, 14.756], [7.434, 1.013, 15.422], [1.831, 8.85, 14.539], [10.23, 6.345, 16.414], [0.504, 4.733, 18.781], [4.399, 0.997, 16.528], [10.458, 2.778, 12.09]]}, "structure_after_r2SCAN": {"cell_angstrom": [10.5, 10.5, 30.0], "elements": "Si Si O O O Si O Si Si O O Si O O Si O O O O O O Si O O Si Si Si Si O O O Si O O O O Si O Si O O O O O Si O O O Si O O Si O Si O O Si O O O Si O Si O O O O O Si O Si O O O O Hf O Hf O Hf O O Hf O Hf Hf O O Hf O O O Hf O Hf O Hf O O O Hf O Hf O Hf Hf O Hf O O O O O O O O O O O O Hf O O O O Hf Hf O O Hf O O O Hf Hf Hf O Hf O O Hf O O O O Ba O O Ba Ba Ca O O Ba O O Ba O Ba Ca", "tags": "0110110001000111101101101011110110011101111111001001001110100000110001002121111122221222211212122111112211122121112121212212121212222122211122111111111111111111", "positions_angstrom": [[5.265, 9.789, 6.553], [7.514, 5.778, 9.621], [2.168, 6.761, 13.022], [4.364, 3.748, 6.957], [8.69, 5.268, 10.667], [1.625, 5.291, 12.556], [2.082, 4.79, 7.608], [4.171, 7.804, 8.566], [0.012, 1.104, 7.28], [5.665, 10.369, 10.773], [4.382, 6.175, 8.285], [0.307, 8.926, 6.288], [2.952, 1.602, 7.762], [9.056, 10.19, 13.544], [8.871, 8.553, 13.563], [10.944, 9.967, 16.26], [6.679, 6.025, 13.259], [5.263, 8.869, 7.93], [10.327, 7.801, 13.4], [8.952, 2.273, 12.748], [6.665, 4.502, 9.078], [4.713, 9.154, 11.283], [1.742, 2.915, 9.541], [0.81, 10.486, 6.391], [8.244, 1.128, 13.571], [8.231, 9.89, 6.525], [1.356, 8.199, 13.092], [6.731, 7.127, 12.143], [5.05, 4.217, 11.051], [1.377, 9.154, 11.788], [0.596, 0.721, 8.778], [5.927, 1.22, 11.668], [8.355, 8.124, 15.002], [3.448, 6.298, 5.917], [4.139, 8.991, 5.626], [8.019, 8.126, 12.256], [2.248, 10.554, 11.764], [6.839, 2.315, 10.861], [2.056, 1.378, 9.096], [3.675, 9.901, 12.297], [9.896, 7.434, 9.906], [6.709, 0.754, 13.008], [6.628, 6.784, 10.513], [4.531, 1.979, 12.056], [10.14, 5.8, 10.126], [1.521, 1.276, 12.421], [1.498, 8.148, 5.497], [10.365, 4.466, 9.084], [1.99, 9.912, 15.747], [6.758, 9.815, 5.866], [2.825, 8.132, 7.708], [5.953, 3.382, 10.003], [8.307, 6.558, 8.377], [2.994, 7.885, 6.1], [4.052, 8.242, 10.108], [2.691, 0.44, 10.208], [4.377, 3.598, 12.44], [8.932, 0.849, 6.916], [0.911, 5.567, 11.083], [9.318, 9.075, 5.599], [3.603, 5.219, 7.178], [0.397, 2.699, 7.169], [4.455, 2.186, 7.564], [5.073, 0.924, 6.727], [2.854, 4.227, 12.349], [0.511, 4.531, 13.423], [5.297, 2.321, 8.963], [10.45, 8.149, 7.706], [1.056, 3.74, 8.278], [5.437, 8.149, 12.319], [9.045, 8.014, 8.536], [8.076, 9.159, 7.958], [3.241, 6.725, 24.03], [1.354, 8.307, 18.474], [10.236, 6.725, 24.027], [10.315, 9.599, 18.874], [4.983, 8.286, 18.32], [5.026, 6.943, 19.916], [8.497, 10.844, 18.415], [8.321, 1.598, 19.976], [10.23, 3.916, 24.086], [3.235, 1.475, 24.036], [1.487, 2.767, 23.664], [1.491, 1.513, 22.081], [10.204, 4.502, 18.429], [10.243, 10.604, 22.567], [10.241, 1.476, 24.038], [1.487, 4.239, 22.278], [4.988, 8.015, 23.663], [8.756, 3.15, 18.817], [8.82, 8.385, 18.166], [6.738, 9.165, 24.09], [8.521, 7.043, 19.908], [6.734, 1.474, 24.023], [3.242, 9.436, 18.682], [8.496, 1.508, 22.08], [3.239, 5.352, 22.559], [10.168, 4.583, 16.477], [3.257, 8.084, 20.168], [3.255, 2.856, 20.136], [6.784, 4.32, 18.662], [6.695, 10.808, 20.349], [10.234, 5.35, 22.561], [8.474, 6.761, 22.081], [1.502, 6.926, 19.978], [4.97, 1.725, 19.954], [4.875, 10.845, 18.452], [6.731, 5.355, 22.563], [3.241, 3.917, 24.087], [10.207, 8.247, 20.362], [3.238, 9.167, 24.089], [3.216, 4.069, 16.628], [6.52, 9.923, 16.571], [6.704, 2.834, 20.172], [8.493, 9.485, 22.278], [10.257, 5.6, 20.356], [6.734, 6.723, 24.041], [1.169, 3.091, 18.695], [4.976, 1.506, 22.075], [4.958, 5.579, 18.421], [6.739, 10.596, 22.56], [6.731, 3.915, 24.087], [3.017, 9.008, 16.638], [4.989, 9.482, 22.27], [2.846, 0.734, 15.385], [4.983, 2.766, 23.657], [3.224, 4.295, 18.622], [4.985, 4.229, 22.262], [6.729, 5.607, 20.388], [8.488, 8.014, 23.665], [1.491, 9.485, 22.268], [1.493, 6.762, 22.076], [8.481, 4.235, 22.268], [1.652, 1.621, 19.98], [1.491, 8.019, 23.659], [3.24, 10.603, 22.561], [4.993, 6.758, 22.079], [6.598, 9.586, 18.532], [3.257, 10.811, 20.436], [6.813, 8.111, 20.0], [8.484, 2.769, 23.659], [10.243, 9.165, 24.09], [5.017, 3.066, 18.412], [10.245, 11.136, 20.377], [8.446, 5.713, 18.405], [8.294, 4.352, 14.54], [1.602, 10.812, 18.5], [4.98, 3.797, 13.887], [4.921, 5.703, 15.718], [1.32, 2.816, 15.514], [8.649, 10.176, 16.141], [6.716, 4.225, 16.636], [3.217, 5.585, 20.39], [5.011, 9.248, 14.832], [8.037, 1.6, 15.084], [1.996, 8.917, 14.376], [10.594, 7.148, 16.293], [1.526, 5.677, 18.367], [5.31, 2.036, 16.102], [10.715, 2.862, 11.73]]}, "run_times": ["melt and quench of 2 cells with the learned potential PET-MAD, 64 runs (160 atoms): 2,040 to 4,809 s each on 4 vCPUs (AMD EPYC, Intel Xeon).", "r²SCAN relaxation, 128 runs (160 atoms): 93 to 1,182 s each on 16 vCPUs (AMD EPYC, Intel Xeon).", "HSE06 single point, 4 runs (160 atoms): 399 to 710 s each on 16 vCPUs (AMD EPYC, Intel Xeon)."]}